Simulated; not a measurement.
{"material": "amorphous In₈₅Sn₁₅ oxide", "nominal_atomic_percent": {"In": 33.01, "O": 61.17, "Sn": 5.83}, "how_its_cells_were_made": "The learned potential PET-MAD-S 1.6 cooled 6 melts of about 103 atoms (starting temperature 3000 to 3500 K) at 72 to 210 K/ps, with its pressure corrected to DFT's, to 45% of their starting temperature, and then to 300 K in a few ps. VASP, in r²SCAN+rVV10 without spin, then relaxed each glass's atoms and volume at 0 K. Springs kept the hot anions from pairing. So fast a quench leaves more disorder than a real glass has, and the composition may really crystallise or unmix.", "cell": "Number 5 of 6. One cell's values scatter about the glass's.", "atoms_in_the_cell": {"In": 34, "O": 63, "Sn": 6}, "structure": {"method": "A learned potential's quench, last relaxed in r²SCAN+rVV10 by our DFT code.", "cubic_cell_side_angstrom": 11.061, "positions_angstrom": {"In": [[3.43, 7.2, 5.59], [7.46, 10.83, 7.91], [8.92, 0.81, 1.36], [2.08, 4.84, 8.16], [7.96, 5.28, 7.31], [7.07, 7.97, 5.78], [4.62, 10.13, 6.7], [5.27, 2.26, 8.91], [5.2, 4.74, 6.03], [9.09, 10.68, 4.7], [0.38, 2.92, 0.39], [7.04, 2.4, 6.29], [8.32, 5.69, 10.58], [5.19, 7.15, 8.75], [5.95, 1.12, 3.72], [0.77, 8.05, 4.16], [0.49, 6.39, 10.84], [0.55, 4.64, 5.01], [5.98, 6.15, 2.81], [0.75, 1.55, 3.64], [8.33, 2.77, 9.45], [8.32, 8.67, 10.45], [5.24, 10.15, 10.37], [0.51, 9.71, 1.73], [6.04, 3.24, 1.19], [2.98, 4.84, 2.97], [3.31, 7.97, 1.01], [1.05, 10.24, 6.3], [3.54, 10.12, 3.44], [10.55, 11.04, 9.61], [3.27, 2.21, 5.64], [8.64, 3.44, 3.68], [3.32, 4.58, 11.05], [10.26, 7.93, 7.9]], "O": [[8.07, 7.52, 1.2], [10.61, 7.86, 2.51], [0.47, 3.97, 6.97], [1.77, 6.22, 4.32], [11.03, 10.51, 3.73], [8.78, 2.05, 7.5], [2.26, 3.21, 1.41], [3.22, 2.68, 7.83], [8.73, 7.1, 6.78], [6.1, 6.39, 6.95], [2.09, 3.36, 4.19], [4.14, 0.4, 4.96], [2.44, 9.1, 5.09], [1.4, 1.27, 5.73], [2.19, 8.75, 2.56], [1.24, 4.39, 10.15], [4.73, 1.97, 2.29], [2.34, 6.07, 1.21], [10.35, 2.74, 4.81], [7.66, 4.98, 2.45], [10.21, 0.13, 6.39], [4.74, 4.84, 1.68], [5.25, 7.84, 1.84], [5.18, 2.89, 5.08], [3.94, 10.48, 0.95], [3.8, 5.57, 9.32], [7.49, 7.55, 3.7], [2.1, 0.48, 2.47], [3.98, 8.38, 10.13], [10.02, 5.37, 0.86], [3.2, 5.22, 6.46], [8.39, 10.33, 2.75], [1.42, 8.37, 10.97], [5.64, 10.22, 3.21], [7.02, 7.09, 9.72], [3.52, 8.0, 7.58], [9.97, 5.22, 3.88], [2.73, 10.63, 7.57], [1.09, 6.76, 8.63], [5.88, 9.43, 8.41], [7.53, 2.16, 2.18], [7.84, 1.45, 4.63], [9.08, 4.64, 8.88], [9.77, 1.79, 10.61], [4.42, 2.78, 10.81], [1.68, 1.17, 10.71], [10.08, 10.27, 0.43], [9.01, 9.81, 8.83], [11.04, 8.43, 6.02], [7.16, 3.97, 10.71], [0.62, 9.55, 8.53], [5.8, 0.9, 7.13], [6.25, 3.73, 7.78], [9.81, 7.29, 9.9], [7.66, 9.93, 6.0], [7.01, 9.96, 0.4], [7.0, 1.14, 9.6], [4.14, 0.59, 9.53], [0.45, 1.44, 8.44], [7.59, 4.29, 5.45], [5.08, 8.54, 5.41], [10.45, 2.16, 2.13], [4.54, 5.82, 4.25]], "Sn": [[3.28, 1.36, 1.02], [9.2, 6.43, 2.5], [2.39, 1.11, 8.79], [10.68, 2.08, 6.71], [6.91, 9.03, 2.25], [2.21, 8.42, 9.03]]}}, "density": {"method": "The volume that VASP's r²SCAN+rVV10 gave after the learned potential's quench.", "known_error": "It was 4% from the measured density (root mean square) in 45 oxide glasses and dense films.", "g_per_cm3": 6.9}, "thermal_conductivity": {"method": "Calculated by the harmonic theory of Allen and Feldman, in r²SCAN+rVV10 without spin, by our plane-wave PAW DFT code. That relaxed the cell's atoms again at its volume, to 0.003 eV/Å, and found its force constants by perturbation theory, at 500 eV and Γ. They were interpolated to 4×4×4 wavevectors, with the long-ranged forces of the Born charges. A mode's diffusivity sums its couplings to the others by the heat flux, and we gave that sum's delta function a Gaussian's standard deviation of 0.99 meV, which is four spacings of the lower half of the modes. The modes have Bose–Einstein statistics, and the structure is frozen at every temperature. Anharmonicity, the long free paths of sound waves, any electrons' heat and a film's interfaces are left out.", "known_error": "It usually reads low, and it failed its check on films. For about 55 bulk oxide glasses at room temperature, it gave a median 0.8 of the measured value, and 0.65 to 1.1 for eight in ten. About a quarter of those were measured as diffusivities, which we multiplied by our own heat capacities. For 19 oxide and nitride films the median was 0.8 too, but that range was 0.5 to 1.6, and it predicted the changes between one laboratory's films no better than assuming none. In–Zn and In–Ga–Zn oxides read 0.45 to 0.75, and no oxide of Hf or Zr could be checked. Other temperatures are nearly unchecked, and the cold values can be much lower still, as Si₃N₄'s was at 100 K.", "at_300_k_w_per_m_k": 0.805, "along_x_y_and_z_at_300_k_w_per_m_k": [0.822, 0.786, 0.808], "by_temperature_w_per_m_k": {"100 K": 0.452, "150 K": 0.594, "200 K": 0.692, "250 K": 0.759, "300 K": 0.805, "400 K": 0.861, "500 K": 0.89, "600 K": 0.907}}, "dielectric_response": {"method": "Perturbation theory in r²SCAN+rVV10 by our DFT code, on a shifted 2×2×2 mesh, with the ions' part from the harmonic modes at Γ. One soft mode can dominate that part in a cell.", "known_error": "These weren't themselves checked against measurements. In 356 oxide cells both constants were a median 2% above those of a method in VASP, whose static constant erred by about 25% against measured oxides. That one was 1.6 to 1.8 times too high for five of nine films with much La or Zr, and only 0.4 to 0.6 of the four highest measured constants, those of Nb₂O₅, SrTa₂O₆, LaLuO₃ and a bismuth borate.", "electronic_dielectric_constant": 4.53, "static_dielectric_constant": 20.9, "mean_born_charges_e": {"In": 3.29, "O": -2.16, "Sn": 4.03}}, "notes_on_the_results": {"remarks": ["2 of the 6 melts showed Bragg peaks at first, and ended amorphous only when cooled again, faster."]}, "run_times": ["r²SCAN+rVV10 relaxation, perturbation theory with a field and Allen–Feldman sums in our DFT code (103 atoms): 719 s on 16 vCPUs (AMD EPYC)."]}